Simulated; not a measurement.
{"formula": "CrNi6Ir", "space_group": "I4/mmm", "property": "orbital make-up of the electronic states", "method": {"name": "r²SCAN, with Löwdin's projections of the states", "program": "our DFT code", "known_error": "In our tests on 61 crystals, our DFT code and VASP agreed within 0.05 eV on a centre and 1 point on a share nine times in ten, but another choice of orbitals often changes a share by 10 to 60% of itself, and typically moves a centre by 0.1 eV, or by 0.3 for an early metal's d and 0.7 for a metal's p."}, "notes": ["Our DFT code projects the states on free atoms' orbitals, made orthogonal by Löwdin's method, and our own script averages over energy, so counts and shares are approximate.", "A shell's centre is the mean energy of the middle 80% of its filled states, over all its element's atoms, and its marks are the means around their 10% and 90% points. Its count includes its share of the bonds, so a formally empty shell has one too.", "Energies are from the Fermi level, and states are counted down to −12 eV, or −17 for Cr 3d. A shell may have gaps between its marks, so its centre is a mean and needn't be a level. Weight in a distant band can pull a mark far out, and the centre too.", "Densities of states are of both spins, and are converged to about 5%, except beside narrow peaks and in dips. Those at the Fermi level are averaged over about 0.1 eV, so beside a steep edge they take in its tail.", "The rest of the states lies in shells that aren't named, such as most elements' outer s, or in no orbital, as between the atoms. Most metals' empty p shells aren't projected on, so their neighbours' counts and shares take in part of that weight.", "These states are calculated without spin–orbit coupling, which would split Ir 5d.", "The remaining notes are on the crystal's structure and ground state.", "r²SCAN puts the magnetic metals Cr, Fe and Co too low in energy beside many of their compounds, so one that has been made can seem unstable, most of all where that element is among its competing phases.", "r²SCAN can give a metal moments that are too large, or that the real one lacks, and can choose the wrong order."], "values": {"filled_shells": {"Cr 3d": {"electrons_per_atom": 5.0, "centre_eV": -2.77, "lower_mark_eV": -5.5, "upper_mark_eV": -0.6}, "Ni 3d": {"electrons_per_atom": 8.8, "centre_eV": -2.25, "lower_mark_eV": -4.3, "upper_mark_eV": -0.7}, "Ir 5d": {"electrons_per_atom": 8.0, "centre_eV": -3.82, "lower_mark_eV": -5.7, "upper_mark_eV": -0.9}}, "states_at_the_fermi_level_per_eV_per_atom": 1.28, "mean_states_per_eV_per_atom_in_ranges_from_the_fermi_level": {"−1.5 to 0 eV": 1.63, "−0.3 to 0 eV": 1.08, "0 to 0.3 eV": 1.25, "0 to 1.5 eV": 0.76}, "shares_at_the_fermi_level_percent": {"Ni 3d": 77, "Cr 3d": 10, "Ir 5d": 7, "the rest": 6}, "states_at_the_fermi_level_per_eV_per_atom_of_its_element": {"Cr 3d": 1.06, "Ni 3d": 1.32, "Ir 5d": 0.67}}, "structure": {"cell": {"a": 3.582, "c": 14.082}, "sites": [["Cr", "2a", 0, 0, 0], ["Ni", "4e", 0, 0, 0.2496], ["Ni", "8g", 0, 0.5, 0.1303], ["Ir", "2b", 0, 0, 0.5]], "relaxed_in": "r²SCAN", "starting_structure": "a calculated one from the Alexandria database"}, "ground_state": {"method": "r²SCAN", "program": "our DFT code", "energy_above_hull_meV_per_atom": 57, "magnetic_order": "ferrimagnetic"}, "notes_on_the_results": {"notes": ["Within 1.5 eV of the Fermi level the density of states, per eV and atom and averaged over about 0.1 eV, is highest (2.32) at −1.15 eV. Within 1.5 eV of the Fermi level it is lowest (0.38) at the upper end of that range."]}, "run_times": {"this_property": ["Our DFT code, r²SCAN single point with density of states (8 atoms, 10×10×10 k-mesh, 19×19×19 k-mesh for the density of states, spin-polarised): 77 s on 16 vCPUs (AMD EPYC)."]}}